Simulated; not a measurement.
{"formula": "GeSe0.208S1.792", "space_group": "Fdd2", "property": "random alloy", "of": {"alloy": "Ge(Se1-xSx)2", "x": 0.896}, "method": {"name": "r²SCAN+rVV10 on a special quasirandom cell of 72 atoms, at 0 K and without the entropy of mixing; the gap is HSE06's without spin–orbit coupling, self-consistent on one k-point, plus what a dense mesh adds in the end members, and with degenerate band edges averaged", "program": "The DFT code, and icet 4.0 for the arrangement", "known_error": "In our tests on 150 semiconductors to which it gave 1 to 4 eV, HSE06 missed the measured gap by 0.3 eV on average, and was up to about 1 eV too narrow in ionic ones."}, "notes": ["The distances are means over each shared site's 2 nearest atoms.", "Se could take 3 kinds of site, and which it prefers wasn't sought.", "Coordinates of k are in the reciprocal axes of the conventional cell."], "values": {"band_gap_eV": 3.16, "band_gap_with_spin_orbit_eV": 3.16, "gap_type": null, "bowing_at_this_x_eV": null, "end_members_gaps_in_this_structure_eV": {"GeSe2": 2.48, "GeS2": 3.55}, "mixing_energy_meV_per_atom": 2.1, "interaction_parameter_eV_per_shared_site": 0.034, "formation_energy_eV_per_atom": -0.38, "density_g_per_cm3": 3.15, "volume_Å3_per_atom": 25.76, "volume_above_vegards_law_percent": 0.1, "mean_nearest_neighbour_distances_Å": {"Ge–Se": 2.35, "Ge–S": 2.23}}, "structure": {"cell": {"a": 11.831, "b": 22.635, "c": 6.927}, "sites": [["Ge", "8a", 0, 0, 0], ["Ge", "16b", 0.1257, 0.1375, -0.0161], [{"Se": 0.104, "S": 0.896}, "16b", 0.0497, 0.0742, 0.1965], [{"Se": 0.104, "S": 0.896}, "16b", 0.0597, 0.1285, 0.682], [{"Se": 0.104, "S": 0.896}, "16b", 0.0901, 0.2288, 0.0892]], "relaxed_in": "r²SCAN+rVV10", "starting_structure": "one between the relaxed GeSe2 and GeS2, both begun in the structure of GeSe2, which is a calculated one from the Materials Project"}, "ground_state": {"method": "r²SCAN+rVV10", "program": "dft", "energy_above_hull_meV_per_atom": 9}, "notes_on_the_results": {"notes": ["The valence top has only 32% of its weight at zone-boundary point k = (1, 0, 0). So the gap is neither direct nor indirect, and may be that of an impurity level within GeS2's gap.", "The bowing has no value, since a band edge is unlike the end members'. Taken as they stand, the gaps would give 3.33 eV.", "Among measured and predicted phases the hull is of GeS2 (I-42d) and GeSe2 (I-42d), and lies 7 meV per atom below the end members in this structure, from which the mixing energy is taken.", "The structure is the supercell's average, in GeSe2's symmetry, and the atoms lie up to 0.23 Å from its sites. A learned potential took the relaxation's first steps, and DFT finished it.", "The formation energy is relative to diamond Ge, orthorhombic S₈ and trigonal Se."]}, "run_times": {"this_property": ["r²SCAN+rVV10 single point, 3 runs (18 atoms): from 27 s (15 k-points, spin-polarised) to 43 s (81 k-points) on 4 vCPUs, summing to 99 s.", "r²SCAN+rVV10 relaxation, 3 runs (18 atoms, 15 k-points): from 26 s to 51 s (both of those: 6 steps) on 4 vCPUs, summing to 1.8 min.", "r²SCAN+rVV10 single point with band energies, 4 runs (18 atoms, 21 k-points): from 32 s (bands at 28 k-points) to 70 s (bands at 24 k-points) on 4 vCPUs, summing to 3.5 min.", "The learned potential PET-MAD, first guess at the structure, which DFT may not use (18 atoms): 15 s on 4 vCPUs (Intel Xeon).", "r²SCAN+rVV10 single point, 4 runs (18 atoms): from 15 s (24 k-points, spin-polarised) to 39 s (32 k-points) on 4 vCPUs (AMD EPYC), summing to 95 s.", "r²SCAN+rVV10 single point (18 atoms, 96 k-points): 11 s on 16 vCPUs (Intel Xeon).", "r²SCAN+rVV10 relaxation, 2 runs (6 steps): 12 s (18 atoms, 20 k-points) and 83 s (72 atoms, 2×2×2 k-mesh) on 16 vCPUs (Intel Xeon).", "r²SCAN+rVV10 relaxation (18 atoms, 15 k-points, 5 steps): 35 s on 4 vCPUs (Intel Xeon).", "r²SCAN+rVV10 single point with band energies, 4 runs: from 8 s (18 atoms, 20 k-points, bands at 20 k-points) to 44 s (18 atoms, 20 k-points, bands at 55 k-points) on 16 vCPUs (Intel Xeon), summing to 97 s.", "r²SCAN+rVV10 single point with band energies, 2 runs (18 atoms, 4 k-points, bands at 5 k-points): 22 to 23 s each on 4 vCPUs (Intel Xeon).", "The learned potential PET-MAD, relaxations of the shaken end members, with the choice of their supercell (72 atoms): 50 s on 4 vCPUs (Intel Xeon).", "HSE06 single point with band energies, 4 runs (18 atoms, bands at 5 k-points): from 26 s (20 k-points) to 1.9 min (4 k-points) on 16 vCPUs (Intel Xeon), summing to 4.0 min.", "icet and the learned potential PET-MAD, search for a special quasirandom structure, and its relaxation to start DFT from (72 atoms): 65 s on 4 vCPUs (Intel Xeon).", "r²SCAN+rVV10+SOC single point with band energies, 2 runs (18 atoms, 4 k-points, bands at 5 k-points): 17 to 20 s each on 16 vCPUs (Intel Xeon).", "HSE06 single point with unfolded bands (72 atoms, 1 k-point, bands at 5 k-points): 26 min on 16 vCPUs (Intel Xeon).", "Together these used 9.9 vCPU-hours.", "Its runs, timed or not, include those on its pure end members."]}}